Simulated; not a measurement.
{"formula": "Pa2Np2S7", "space_group": "Cm", "property": "refractive index and optical absorption", "method": {"name": "r²SCAN by independent particles, moved to HSE06's gap, without excitons, local fields, phonons or spin–orbit coupling", "program": "dft", "known_error": "In our test on PbTe, whose gap spin–orbit coupling nearly closes, this method falsely made it a solar cell of 28% efficiency."}, "notes": ["Spin–orbit coupling, which is left out, splits a partly filled f shell, and may change the gap and this spectrum markedly.", "The onsets share the error of HSE06's gap. We have no test on such magnets, and in our tests on four magnetic dioxides of actinides HSE06 missed the measured gap by 0.3 eV on average.", "The remaining notes are on the crystal's structure and ground state.", "Few compounds of Pa have been made, so a missing competing phase is likelier than usual.", "A partly filled 5f shell has several states in r²SCAN, and a calculation can end in one that is up to 0.1 eV per atom above the lowest, with another gap and another ranking of the magnetic orders. An order of the 5f electrons can distort a crystal far more here than it really does: in our tests it strained a cubic one by 3.5%.", "The ground state's moments on protactinium and neptunium are the spins alone, without the orbital moments that spin–orbit coupling brings. The real moments on protactinium and neptunium, and their order, may be quite different, or they may vanish.", "r²SCAN puts the filled 5f levels of protactinium and neptunium too high and the empty ones too low, so the real gap may be much wider than r²SCAN's.", "The ground state's two gaps alone don't show whether spin–orbit coupling has inverted the bands.", "With spin–orbit coupling a gap in r²SCAN is usually too narrow, unless the bands are inverted, so it needn't be nearer the real one than the gap without.", "r²SCAN can choose the wrong magnetic order, or give one to a crystal that really has none."], "caution": "Some of these results are doubtful; see the notes after them.", "values": {"refractive_index_at_long_wavelengths": 4.1, "electronic_permittivity": 16.8, "refractive_index_at_589_nm": 2.74, "refractive_index_at_589_nm_by_polarisation": {"along b": 2.48, "at 45° from a": 2.62, "at 15° from c": 3.09}, "birefringence_at_long_wavelengths": 1.216, "birefringence_at_589_nm": 0.612, "abbe_number": null, "onset_of_direct_absorption_at_1_per_μm_eV": 0.63, "onset_above_band_gap_eV": 0.0, "onset_of_direct_absorption_at_10_per_μm_eV": 0.65, "direct_absorption_at_589_nm_per_μm": 19, "efficiency_of_an_ideal_solar_cell_0.5_μm_thick_by_direct_absorption_percent": 20.2}, "structure": {"cell": {"a": 16.41, "b": 3.904, "c": 8.734, "beta": 119.66}, "sites": [["Pa", "2a", 0, 0, 0], ["Pa", "2a", 0.4818, 0, 0.4657], ["Np", "2a", 0.2358, 0, 0.4685], ["Np", "2a", 0.7298, 0, 0.9212], ["S", "2a", 0.1217, 0, 0.6305], ["S", "2a", 0.209, 0, 0.1268], ["S", "2a", 0.3472, 0, 0.8589], ["S", "2a", 0.5397, 0, 0.8274], ["S", "2a", 0.5896, 0, 0.2773], ["S", "2a", 0.8716, 0, 0.5311], ["S", "2a", 0.9136, 0, 0.2093]], "relaxed_in": "r²SCAN", "starting_structure": "a calculated one from the Alexandria database"}, "ground_state": {"method": "r²SCAN", "program": "dft", "energy_above_hull_meV_per_atom": 22, "magnetic_order": "antiferromagnetic"}, "notes_on_the_results": {"notes": ["Spin–orbit coupling takes much of r²SCAN's gap, so this spectrum, which lacks it, may be far from the real one.", "Every transition is moved up by 0.41 eV, which makes the least direct gap 0.63 eV, as in HSE06. That is also its band gap.", "The transition across r²SCAN's least direct gap is weak: its Kane energy 2|p|²/m is 0.17 eV, as a mean over polarisations. No transition at that point up to 3.0 eV higher has a mean Kane energy of 1 eV. But absorption is strong just above that gap, so the transition across the least direct gap doesn't describe the edge.", "Some polarisation reaches 1 per μm at 0.63 eV, and at 0.76 eV all of them do, a spread of 0.13 eV. The first polarisation lies along b and the last at 44° from a, 90° apart.", "Up to 8 eV, the mean ε₂, smoothed by 0.1 eV, has peaks of 14 at 0.9 eV and 9.6 at 7.3 eV.", "Light of 589 nm lies above the direct gap, so the index there is the real part of a complex one, which we haven't tested and which can change fast with the wavelength. The mean index rises by 0.2412 from 656 to 486 nm, for an Abbe number of 7.2, which doesn't count, since the crystal absorbs at or near those wavelengths.", "Sunlight (AM1.5G) offers 61.3 mA/cm² above the band gap of 0.63 eV, of which a film 500 nm thick on a mirror, with no reflection at its front, absorbs 61.3. With only the radiative loss of a perfect absorber with that gap, a film's efficiency would be 20.2%. That is as uncertain as the absorption near the edge.", "The shift exceeds the gap that it corrects, so the strength of the absorption near the edge is uncertain. Where that absorption is strong, the index is uncertain too, even at long wavelengths. In a magnet one shift for all transitions is crude, and those within an ion's own shell, which colour many such crystals, are missing. With Pa and Np, spin–orbit coupling could lower the edge by anything from almost nothing to about 1.2 eV, and no value from this spectrum is corrected for that. If p, d or f levels of Pa and Np form a band edge, spin–orbit coupling mixes them, which can brighten a weak or forbidden transition, though not one that parity forbids, and can shrink the spread between polarisations. r²SCAN misplaces the f levels of Pa and Np, so the transitions from or to them are unreliable.", "The remaining notes are on the crystal's structure and ground state.", "The crystal's relaxation began in space group Imm2 with 11 atoms in the primitive cell, and didn't keep that symmetry."]}, "run_times": {"this_property": ["HSE06 single point with band energies, 3 runs (22 atoms, 18 k-points, spin-polarised): from 19 min (bands at 8 k-points) to 77 min (bands at 7 k-points) on 16 vCPUs (AMD EPYC), summing to 2.8 h.", "PBEsol+U single point, 2 runs (22 atoms, 6 k-points, spin-polarised): 43 s to 2.0 min each on 4 vCPUs (Intel Xeon).", "PBEsol+U search for the lowest filling of the orbitals (22 atoms, 6 k-points, spin-polarised, light settings): 16 min on 4 vCPUs (Intel Xeon).", "HSE06 single point with band energies, with its SCF unconverged, 2 runs (22 atoms, 18 k-points, spin-polarised): 3.7 min (bands at 7 k-points) and 8.2 min (bands at 8 k-points) on 16 vCPUs.", "r²SCAN single point with independent-particle optics, 2 runs (22 atoms, 84 k-points, spin-polarised): 1.7 min (1 k-point for the optics, 124 empty bands) and 31 min (187 empty bands, k·p interpolation between the k-points) on 16 vCPUs (AMD EPYC).", "Together these used 58 vCPU-hours."]}}